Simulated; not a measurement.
{"formula": "SrLaAuIn", "space_group": "F-43m", "property": "relaxed structure and formation energy", "method": {"name": "r²SCAN", "program": "dft", "known_error": "On alloys and other crystals with few anions or none in our tests, it missed measured formation enthalpies by 0.05 eV per atom and volumes by 1.5% on average. Its competing phases and elements may have used any of our builds. Put on one zero, their energies agreed within 0.13 meV per atom in nine of ten, but about one magnetic run in fifty ended in another state."}, "notes": ["A learned potential took the relaxation's first steps, and DFT finished it. No distortion of lower symmetry was looked for, except any that an order of spins or orbitals brings, so the crystal may be unstable against one.", "The values with spin–orbit coupling rest on a further run, with no atom moved. All the others leave it out.", "The hull is built from a list of measured and predicted phases of these elements, in the same method. Most of those were relaxed by a learned potential and then loosely by DFT, which in a few left the potential's cell as it was.", "In our tests the cohesive energies of 22 transition metals missed by 0.4 eV per atom on average, and a compound carries its elements' errors in proportion.", "The states at the Fermi level are averaged over about 0.1 eV.", "Our list of phases has no other structure of this formula, so none was compared."], "values": {"formation_energy_eV_per_atom": -0.648, "energy_above_hull_meV_per_atom": 93, "cohesive_energy_eV_per_atom": 3.53, "band_gap_eV": 0.0, "states_at_fermi_level_per_eV_per_atom": 0.77, "unenhanced_sommerfeld_coefficient_mJ_per_K2_per_mol_of_atoms": 1.82, "density_g_per_cm3": 7.55, "volume_Å3_per_atom": 29.6, "magnetic_order": "none", "formation_energy_with_spin_orbit_eV_per_atom": -0.648, "band_gap_with_spin_orbit_eV": 0.0, "states_at_fermi_level_with_spin_orbit_per_eV_per_atom": 0.79, "dimensions_of_bonding": 3, "is_polar": false, "nearest_neighbours_Å": {"La–Au": 3.38, "La–In": 3.38, "Sr–Au": 3.38}, "neighbours": {"Sr": "4 Au at 3.38 Å, 4 In at 3.38 Å and 6 La at 3.90 Å", "La": "4 Au at 3.38 Å, 4 In at 3.38 Å and 6 Sr at 3.90 Å", "Au": "4 Sr at 3.38 Å and 4 La at 3.38 Å", "In": "4 La at 3.38 Å and 4 Sr at 3.38 Å"}, "shortest_distances_of_other_pairs_Å": {"Au–In": 3.9}, "lowest_mixture_of_other_formulas": [{"formula": "SrAu", "space_group": "P2_1/m", "share_of_atoms": 0.5, "formation_energy_eV_per_atom": -0.822, "structure_is_from": "the Materials Project"}, {"formula": "LaIn", "space_group": "I4/mmm", "share_of_atoms": 0.5, "formation_energy_eV_per_atom": -0.66, "structure_is_from": "our own calculations"}], "energy_above_that_mixture_meV_per_atom": 93}, "structure": {"cell": {"a": 7.794}, "sites": [["Sr", "4a", 0, 0, 0], ["La", "4b", 0.5, 0.5, 0.5], ["Au", "4c", 0.25, 0.25, 0.25], ["In", "4d", 0.75, 0.75, 0.75]], "relaxed_in": "r²SCAN", "before_relaxation": {"source": "a calculated one from the Alexandria database", "space_group": "F-43m", "cell": {"a": 7.816}, "sites": [["Sr", "4a", 0, 0, 0], ["La", "4b", 0.5, 0.5, 0.5], ["Au", "4c", 0.25, 0.25, 0.25], ["In", "4d", 0.75, 0.75, 0.75]]}}, "notes_on_the_results": {"notes": ["The formation energy is relative to fcc Sr (ferromagnetic in r²SCAN, unlike the real metal; the moments lower that metal by about 8 meV per Sr atom), double hcp La, fcc Au and tetragonal In.", "No lower state came from starting with parallel or opposed spins."]}, "run_times": {"relaxation_and_ground_state": ["The learned potential PET-MAD, first guess at the structure, which DFT may not use (4 atoms): 17 s on 4 vCPUs (AMD EPYC).", "r²SCAN single point, 9 runs: from 6 s (4 atoms, 7×7×7 k-mesh, light settings) to 41 s (8 atoms, 216 k-points, spin-polarised, light settings) on 4 vCPUs, summing to 2.9 min.", "r²SCAN relaxation, 2 runs (4 atoms, 4 steps): 10 s (7×7×7 k-mesh) and 25 s (12×12×12 k-mesh) on 4 vCPUs (Intel Xeon).", "r²SCAN single point with band energies (4 atoms, 7×7×7 k-mesh, bands at 72 k-points): 32 s on 4 vCPUs (Intel Xeon).", "r²SCAN single point with density of states (4 atoms, 11×11×11 k-mesh): 16 s on 4 vCPUs (Intel Xeon).", "r²SCAN+SOC single point with density of states (4 atoms, 11×11×11 k-mesh): 15 s on 16 vCPUs (Intel Xeon).", "Together these used 22 vCPU-minutes."]}}